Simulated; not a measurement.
{"formula": "Dy", "space_group": "P6_3/mmc", "property": "the elastic constants, and the bulk, shear and Young's moduli", "method": {"name": "small strains, starting from the crystal as relaxed in revTPSS", "program": "VASP 6.6.1", "run_in": "revTPSS", "as_run": ["VASP strained the relaxed crystal, in revTPSS."], "in_general": "The cell is strained slightly along each independent direction, its atoms are relaxed, and the elastic constants are read from the stresses, in the ground state's own method and magnetic order. The moduli are Hill's means for a dense polycrystal at 0 K. They say how a perfect crystal gives at first, and nothing of when it yields or breaks. Our DFT code, VASP or ABINIT gives the forces and stresses, and our own scripts fit the constants to them. Outside our DFT code they also relax the atoms, and they correct VASP's stress for its cutoff.", "caveats": ["Our PAW files hold the 4f electrons of Dy in the core, as those of a trivalent ion, so its 4f moments and levels are left out unless a method treats that shell by name."]}, "notes": ["VASP strained the relaxed crystal, in revTPSS."], "structure": {"cell": {"a": 3.561, "c": 5.554}, "sites": [["Dy", "2c", "1/3", "2/3", 0.25]], "relaxed_in": "revTPSS", "starting_structure": "a measured one from the Crystallography Open Database"}, "values": {"bulk_modulus_in_GPa": 42, "shear_modulus_in_GPa": 27, "Young's_modulus_in_GPa": 66}, "notes_on_the_results": {"notes": ["Elastic constants in GPa (atoms relaxed under strains of about 2%, x along a and y in the plane of a and b): C₁₁ = 72.7, C₁₂ = 19.8, C₁₃ = 25.6, C₃₃ = 89.5, C₄₄ = 26.0.", "A polycrystal, by Hill's mean: bulk modulus 41.6 GPa, shear modulus 26.6 GPa, Young's modulus 65.7 GPa, Poisson's ratio 0.24."]}, "run_times": {"this_calculation": ["The learned potential PET-OMat, finite-difference Hessian to precondition DFT's relaxation, 4 runs (2 atoms): 1 to 9 s each on 4 vCPUs (AMD EPYC), summing to 20 s.", "VASP, revTPSS relaxation in a fixed cell for the elastic constants, 2 runs (2 atoms, 7,935 k-points, 1 step): 42 to 56 s each on 16 vCPUs.", "VASP, revTPSS relaxation in a fixed cell for the elastic constants, 2 runs (2 atoms, 7,935 k-points, 3 steps): 5.8 to 7.0 min each on 32 vCPUs.", "Together these used 7.3 vCPU-hours."]}}